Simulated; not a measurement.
{"material": "amorphous Ta₀.₇Ho₀.₃O₂.₂ on Ge", "family": "amorphous insulators on silicon, germanium and other cubic channels", "design": {"channel": "Ge", "host": "Ta", "guest": "Ho", "share": 0.3, "nitrogen": 0}, "what": "one periodic stack of amorphous Ta₀.₇Ho₀.₃O₂.₂ and Ge(001), with two interfaces", "formula": "Ho12Ta28Ge88O104", "method": "A stack is periodic, with two abrupt interfaces on Ge(001), and has no native oxide, interlayer, hydrogen or fixed charge. The insulator has just enough extra anions to take the electrons of the faces' cut bonds. The insulator was melted and quenched between the faces by the learned potential PET-MAD, with every mass set to 25 u, under restraints that keep the channel whole, its back bonds free of anions, the anions apart and the film unpolarised. Then r²SCAN relaxed it for up to about eight steps at one k-point, with the channel's inner planes held, and lined up the two sides by the potentials at their atoms. The insulator's edges are medians over 6 cells of the glass alone, which PET-MAD quenched and r²SCAN relaxed. They are from PBE0 with 1/ε∞ of exact exchange, in one snapshot of PET-MAD's zero-point and 300 K vibrations. The channel's edges are HSE06's at r²SCAN's lattice, with the valence edge raised as spin–orbit coupling raises r²SCAN's. The code is our DFT code, but for the channel's lattice and spin–orbit shift and the glass's ε∞, which are VASP's.", "check_against_measurements": {"summary": "This method failed its check, against internal photoemission from one group on 12 channels and photoemission from seven groups on silicon. Between channels, a change in the insulator's conduction edge over the channel's valence edge was 0.68 eV off (root mean square), where 0.5 was allowed and predicting no change gives 0.70. A change of insulator was 0.69 eV off for electrons, against 0.64, and 0.87 for holes, against 0.92. Without silica, both were about twice as far off as predicting no change. Against internal photoemission, the conduction edges of insulators other than silica lay 0.5 eV too low on silicon, on average, and 0.5 eV too high on germanium. Barriers for holes were 0.7 eV too high on average, and Al₂O₃'s and HfO₂'s on silicon 0.9 to 2.3 eV too high. Nine of the alloy channels weren't compared, SiGe among them. The channel's gap, which the barrier for electrons subtracts, is unchecked, as are the density, the permittivity and the bonds.", "properties": {}}, "known_limit": "Where our DFT code holds a lanthanide's 4f shell in the core, it uses pslibrary's PAW files with an added f projector. That projector was set by agreement with VASP, so a repeat in VASP isn't wholly independent.", "caveats": ["The potential feels no long-range field, and it sets where the ions near the interface end up, and so the interface's dipole. Melting eight pairs again in r²SCAN moved their mean barriers by up to 0.7 eV, and the standard errors leave that out.", "A stack has a gap if r²SCAN gives it over 0.3 eV at its one k-point. The others are averaged in, and the mean is unsound if they are the majority.", "The learned potential treated Ho as Y. DFT has Ho with its 4f shell in the core, so the edges leave out any 4f levels.", "By our own rule, a cell is partly crystallised if its cations' strongest Bragg peak is over half a perfect crystal's. Glassy ones have 0.15 to 0.4 of it, and some lie between.", "The hybrid's gaps of these glasses can miss those of real films by about 2 eV either way. Silica's is 9.9 eV against a measured 8.9 (Afanas'ev and Stesmans, 2000)."], "this_stack": {"electron_barrier_ev": 2.196, "hole_barrier_ev": 2.953, "r2scan_gap_at_one_k_point_ev": 0.748}, "mean_of_all_stacks": {"electron_barrier_ev": 1.82, "hole_barrier_ev": 3.329, "percent_with_a_gap": 100.0}, "partly_crystallised": false, "strongest_bragg_peak_of_the_cations": 0.285, "mean_atom_of_the_channel_faces": {"bonds_to_insulator_anions": 2.062, "bonds_to_insulator_cations": 0.062, "bonds_along_the_face": 0.0, "share_with_under_four_bonds": 0.0}, "largest_force_left_ev_angstrom": 0.237, "quench_ps": 13.8, "structure_from_learned_potential": {"lattice_angstrom": [[11.361, 0.0, 0.0], [0.0, 11.361, 0.0], [0.0, 0.0, 34.478]], "sites_fractional": [["Ge", 0.9643, 0.9917, 0.4119], ["Ge", 0.2823, 0.2794, 0.416], ["Ge", 0.9924, 0.4963, 0.4089], ["Ge", 0.1959, 0.7033, 0.4203], ["Ge", 0.4973, 0.9697, 0.4122], ["Ge", 0.7506, 0.326, 0.4246], ["Ge", 0.4859, 0.4988, 0.41], ["Ge", 0.7769, 0.7703, 0.4105], ["Ge", 0.1307, 0.373, 0.3721], ["Ge", 0.3838, 0.1252, 0.376], ["Ge", 0.1204, 0.8731, 0.3767], ["Ge", 0.3557, 0.6312, 0.3739], ["Ge", 0.6276, 0.389, 0.3695], ["Ge", 0.854, 0.1476, 0.3778], ["Ge", 0.6359, 0.8728, 0.3691], ["Ge", 0.8794, 0.6293, 0.3685], ["Ge", 0.9981, 0.2467, 0.3328], ["Ge", 0.2508, 0.0007, 0.3338], ["Ge", 0.0048, 0.7557, 0.3298], ["Ge", 0.249, 0.5001, 0.3298], ["Ge", 0.5029, 0.2501, 0.3317], ["Ge", 0.7534, 0.0094, 0.3308], ["Ge", 0.4965, 0.7485, 0.3318], ["Ge", 0.7528, 0.5065, 0.3284], ["Ge", 0.125, 0.125, 0.2883], ["Ge", 0.375, 0.375, 0.2883], ["Ge", 0.125, 0.625, 0.2883], ["Ge", 0.375, 0.875, 0.2883], ["Ge", 0.625, 0.125, 0.2883], ["Ge", 0.875, 0.375, 0.2883], ["Ge", 0.625, 0.625, 0.2883], ["Ge", 0.875, 0.875, 0.2883], ["Ge", 0.0, 0.0, 0.2471], ["Ge", 0.25, 0.25, 0.2471], ["Ge", 0.0, 0.5, 0.2471], ["Ge", 0.25, 0.75, 0.2471], ["Ge", 0.5, 0.0, 0.2471], ["Ge", 0.75, 0.25, 0.2471], ["Ge", 0.5, 0.5, 0.2471], ["Ge", 0.75, 0.75, 0.2471], ["Ge", 0.125, 0.375, 0.2059], ["Ge", 0.375, 0.125, 0.2059], ["Ge", 0.125, 0.875, 0.2059], ["Ge", 0.375, 0.625, 0.2059], ["Ge", 0.625, 0.375, 0.2059], ["Ge", 0.875, 0.125, 0.2059], ["Ge", 0.625, 0.875, 0.2059], ["Ge", 0.875, 0.625, 0.2059], ["Ge", 0.0, 0.25, 0.1648], ["Ge", 0.25, 0.0, 0.1648], ["Ge", 0.0, 0.75, 0.1648], ["Ge", 0.25, 0.5, 0.1648], ["Ge", 0.5, 0.25, 0.1648], ["Ge", 0.75, 0.0, 0.1648], ["Ge", 0.5, 0.75, 0.1648], ["Ge", 0.75, 0.5, 0.1648], ["Ge", 0.125, 0.125, 0.1236], ["Ge", 0.375, 0.375, 0.1236], ["Ge", 0.125, 0.625, 0.1236], ["Ge", 0.375, 0.875, 0.1236], ["Ge", 0.625, 0.125, 0.1236], ["Ge", 0.875, 0.375, 0.1236], ["Ge", 0.625, 0.625, 0.1236], ["Ge", 0.875, 0.875, 0.1236], ["Ge", 0.0048, 0.9958, 0.0806], ["Ge", 0.2494, 0.2512, 0.0835], ["Ge", 0.0017, 0.4977, 0.0817], ["Ge", 0.2496, 0.7507, 0.0812], ["Ge", 0.4999, 0.0036, 0.082], ["Ge", 0.7514, 0.2485, 0.08], ["Ge", 0.5005, 0.4983, 0.0826], ["Ge", 0.7559, 0.7463, 0.0835], ["Ge", 0.1277, 0.3729, 0.0414], ["Ge", 0.3737, 0.1319, 0.0423], ["Ge", 0.13, 0.87, 0.0366], ["Ge", 0.3731, 0.6218, 0.0422], ["Ge", 0.6275, 0.3805, 0.0404], ["Ge", 0.8778, 0.1176, 0.0391], ["Ge", 0.6393, 0.8826, 0.0455], ["Ge", 0.8765, 0.6191, 0.0412], ["Ge", 0.0184, 0.2327, 0.001], ["Ge", 0.2343, 0.0296, 0.9998], ["Ge", 0.9937, 0.7431, 0.9979], ["Ge", 0.2708, 0.4764, 0.0], ["Ge", 0.4975, 0.258, 0.0015], ["Ge", 0.7889, 0.9577, 0.9994], ["Ge", 0.5209, 0.7446, 0.0113], ["Ge", 0.7259, 0.5295, 0.9992], ["O", 0.5991, 0.7613, 0.9049], ["O", 0.2734, 0.716, 0.9367], ["Ta", 0.9637, 0.7859, 0.8506], ["O", 0.3601, 0.8892, 0.5262], ["O", 0.6507, 0.3226, 0.4618], ["O", 0.7845, 0.3408, 0.8221], ["Ho", 0.8957, 0.4956, 0.8269], ["O", 0.7229, 0.5869, 0.8398], ["O", 0.3599, 0.9548, 0.5987], ["Ho", 0.0201, 0.0818, 0.8279], ["O", 0.3272, 0.9704, 0.8165], ["O", 0.5752, 0.4864, 0.637], ["Ta", 0.4108, 0.1312, 0.6097], ["O", 0.9351, 0.7916, 0.57], ["O", 0.3727, 0.1782, 0.887], ["O", 0.8021, 0.6291, 0.5193], ["O", 0.2303, 0.4544, 0.6521], ["Ta", 0.4368, 0.3133, 0.7738], ["O", 0.4471, 0.6212, 0.7735], ["O", 0.6692, 0.974, 0.6812], ["O", 0.0998, 0.3543, 0.7042], ["Ta", 0.0257, 0.3023, 0.7519], ["O", 0.474, 0.5823, 0.9268], ["O", 0.4142, 0.4759, 0.69], ["O", 0.4008, 0.3767, 0.4345], ["Ho", 0.021, 0.4602, 0.6522], ["O", 0.4165, 0.3041, 0.6145], ["Ta", 0.2427, 0.8669, 0.8432], ["O", 0.7126, 0.7101, 0.4513], ["Ta", 0.6889, 0.8294, 0.6593], ["O", 0.7428, 0.2072, 0.915], ["O", 0.0595, 0.4892, 0.8908], ["O", 0.3838, 0.3776, 0.9847], ["O", 0.9428, 0.6805, 0.8113], ["O", 0.5745, 0.7502, 0.5218], ["Ta", 0.6295, 0.5756, 0.7936], ["Ta", 0.1556, 0.6181, 0.9168], ["O", 0.9953, 0.6306, 0.617], ["Ta", 0.1284, 0.1164, 0.4868], ["Ta", 0.7066, 0.3005, 0.8688], ["O", 0.5762, 0.4128, 0.7865], ["O", 0.1069, 0.7425, 0.8794], ["Ta", 0.7548, 0.972, 0.7963], ["O", 0.4463, 0.2698, 0.5195], ["O", 0.8912, 0.8501, 0.9813], ["O", 0.5991, 0.4909, 0.5224], ["O", 0.0106, 0.5983, 0.7016], ["O", 0.0251, 0.4207, 0.7878], ["Ho", 0.6701, 0.5797, 0.9016], ["Ta", 0.9132, 0.6318, 0.5605], ["Ta", 0.1369, 0.2689, 0.5751], ["O", 0.0838, 0.8941, 0.8243], ["O", 0.9619, 0.3048, 0.9594], ["O", 0.874, 0.9333, 0.8481], ["O", 0.0857, 0.1744, 0.7782], ["O", 0.0884, 0.595, 0.4359], ["O", 0.5848, 0.3989, 0.8853], ["Ta", 0.0034, 0.8028, 0.6238], ["Ta", 0.4051, 0.4595, 0.6322], ["O", 0.1699, 0.0257, 0.8774], ["O", 0.5401, 0.083, 0.5823], ["O", 0.249, 0.7505, 0.4668], ["O", 0.3723, 0.572, 0.5968], ["O", 0.0033, 0.0645, 0.4575], ["O", 0.2009, 0.7635, 0.5682], ["Ta", 0.4376, 0.7461, 0.9221], ["Ho", 0.3972, 0.4055, 0.9166], ["O", 0.8714, 0.8796, 0.4309], ["O", 0.046, 0.6645, 0.9566], ["O", 0.5609, 0.0212, 0.9061], ["O", 0.8221, 0.8596, 0.7662], ["Ta", 0.7313, 0.534, 0.6431], ["O", 0.6118, 0.1247, 0.9971], ["O", 0.2457, 0.0143, 0.4602], ["O", 0.7431, 0.9922, 0.9513], ["O", 0.0447, 0.5658, 0.5406], ["O", 0.268, 0.7242, 0.8164], ["O", 0.4326, 0.1005, 0.6609], ["O", 0.0524, 0.7816, 0.7467], ["Ta", 0.2608, 0.4331, 0.7074], ["Ta", 0.9969, 0.3406, 0.9067], ["O", 0.1502, 0.0051, 0.5279], ["O", 0.8734, 0.2756, 0.7382], ["O", 0.5499, 0.7644, 0.6857], ["Ta", 0.6491, 0.6316, 0.4964], ["O", 0.3064, 0.3037, 0.7383], ["O", 0.9889, 0.2196, 0.8719], ["O", 0.5438, 0.5525, 0.4539], ["O", 0.3601, 0.498, 0.5052], ["O", 0.6341, 0.1802, 0.842], ["O", 0.6389, 0.705, 0.7585], ["O", 0.3686, 0.8466, 0.8823], ["O", 0.7536, 0.6651, 0.6767], ["O", 0.6554, 0.0584, 0.7642], ["Ho", 0.7179, 0.2463, 0.7717], ["O", 0.2182, 0.4022, 0.5698], ["O", 0.4631, 0.8207, 0.9701], ["O", 0.6308, 0.6534, 0.991], ["O", 0.8489, 0.1083, 0.8004], ["O", 0.6406, 0.9272, 0.8351], ["Ta", 0.1408, 0.7043, 0.7128], ["O", 0.8524, 0.7381, 0.888], ["Ta", 0.6262, 0.1235, 0.9418], ["O", 0.7574, 0.5, 0.9519], ["O", 0.2042, 0.2403, 0.4585], ["O", 0.0738, 0.2253, 0.5256], ["Ho", 0.2445, 0.5783, 0.546], ["O", 0.8478, 0.4053, 0.8882], ["O", 0.4238, 0.1903, 0.8051], ["O", 0.4725, 0.9026, 0.7492], ["Ho", 0.5233, 0.8989, 0.5631], ["O", 0.2429, 0.1479, 0.5909], ["Ho", 0.7262, 0.8934, 0.8921], ["O", 0.2259, 0.493, 0.9507], ["O", 0.2879, 0.5534, 0.876], ["Ta", 0.3458, 0.8926, 0.4715], ["O", 0.5428, 0.2418, 0.737], ["O", 0.8295, 0.4268, 0.6635], ["Ho", 0.5289, 0.0558, 0.7145], ["Ta", 0.4704, 0.7506, 0.7339], ["O", 0.3117, 0.7468, 0.7172], ["O", 0.1191, 0.1262, 0.9811], ["Ta", 0.3577, 0.5817, 0.8244], ["O", 0.3427, 0.4285, 0.8059], ["Ho", 0.8682, 0.6856, 0.7425], ["O", 0.8661, 0.845, 0.6494], ["O", 0.7912, 0.5565, 0.5938], ["O", 0.3015, 0.031, 0.953], ["O", 0.4984, 0.973, 0.4647], ["O", 0.8834, 0.4115, 0.4357], ["O", 0.027, 0.3089, 0.6113], ["Ho", 0.4845, 0.052, 0.845], ["O", 0.1699, 0.2771, 0.9171], ["O", 0.0907, 0.9399, 0.6065], ["Ta", 0.2414, 0.1288, 0.9118], ["O", 0.5083, 0.6007, 0.843], ["O", 0.3882, 0.8533, 0.4162], ["O", 0.5112, 0.2519, 0.9479], ["O", 0.2126, 0.5559, 0.7371], ["O", 0.782, 0.5332, 0.7714], ["Ta", 0.2175, 0.9216, 0.5708], ["O", 0.6329, 0.8277, 0.6101], ["O", 0.1175, 0.7811, 0.664], ["Ta", 0.485, 0.3975, 0.4937]]}, "structure_after_r2scan": {"lattice_angstrom": [[11.361, 0.0, 0.0], [0.0, 11.361, 0.0], [0.0, 0.0, 34.478]], "sites_fractional": [["Ge", 0.9609, 0.9877, 0.4092], ["Ge", 0.2796, 0.2744, 0.4147], ["Ge", 0.9912, 0.4956, 0.4058], ["Ge", 0.1924, 0.7038, 0.4162], ["Ge", 0.493, 0.9662, 0.407], ["Ge", 0.7499, 0.3244, 0.42], ["Ge", 0.4816, 0.4982, 0.4077], ["Ge", 0.7746, 0.7659, 0.4084], ["Ge", 0.1299, 0.3699, 0.3713], ["Ge", 0.3815, 0.1244, 0.3745], ["Ge", 0.1177, 0.8741, 0.3757], ["Ge", 0.3525, 0.6301, 0.3728], ["Ge", 0.6238, 0.3919, 0.3675], ["Ge", 0.8532, 0.1455, 0.3768], ["Ge", 0.6357, 0.8701, 0.3673], ["Ge", 0.8778, 0.6283, 0.3667], ["Ge", 0.9965, 0.2445, 0.3316], ["Ge", 0.2496, 0.9992, 0.3327], ["Ge", 0.0042, 0.7554, 0.3286], ["Ge", 0.2477, 0.4976, 0.3289], ["Ge", 0.5017, 0.2496, 0.3305], ["Ge", 0.7534, 0.008, 0.3296], ["Ge", 0.495, 0.7461, 0.3307], ["Ge", 0.7521, 0.506, 0.3268], ["Ge", 0.125, 0.125, 0.2883], ["Ge", 0.375, 0.375, 0.2883], ["Ge", 0.125, 0.625, 0.2883], ["Ge", 0.375, 0.875, 0.2883], ["Ge", 0.625, 0.125, 0.2883], ["Ge", 0.875, 0.375, 0.2883], ["Ge", 0.625, 0.625, 0.2883], ["Ge", 0.875, 0.875, 0.2883], ["Ge", 0.0, 0.0, 0.2471], ["Ge", 0.25, 0.25, 0.2471], ["Ge", 0.0, 0.5, 0.2471], ["Ge", 0.25, 0.75, 0.2471], ["Ge", 0.5, 0.0, 0.2471], ["Ge", 0.75, 0.25, 0.2471], ["Ge", 0.5, 0.5, 0.2471], ["Ge", 0.75, 0.75, 0.2471], ["Ge", 0.125, 0.375, 0.2059], ["Ge", 0.375, 0.125, 0.2059], ["Ge", 0.125, 0.875, 0.2059], ["Ge", 0.375, 0.625, 0.2059], ["Ge", 0.625, 0.375, 0.2059], ["Ge", 0.875, 0.125, 0.2059], ["Ge", 0.625, 0.875, 0.2059], ["Ge", 0.875, 0.625, 0.2059], ["Ge", 0.0, 0.25, 0.1648], ["Ge", 0.25, 0.0, 0.1648], ["Ge", 0.0, 0.75, 0.1648], ["Ge", 0.25, 0.5, 0.1648], ["Ge", 0.5, 0.25, 0.1648], ["Ge", 0.75, 0.0, 0.1648], ["Ge", 0.5, 0.75, 0.1648], ["Ge", 0.75, 0.5, 0.1648], ["Ge", 0.125, 0.125, 0.1236], ["Ge", 0.375, 0.375, 0.1236], ["Ge", 0.125, 0.625, 0.1236], ["Ge", 0.375, 0.875, 0.1236], ["Ge", 0.625, 0.125, 0.1236], ["Ge", 0.875, 0.375, 0.1236], ["Ge", 0.625, 0.625, 0.1236], ["Ge", 0.875, 0.875, 0.1236], ["Ge", 0.0035, 0.9968, 0.0806], ["Ge", 0.2498, 0.2494, 0.0837], ["Ge", 0.9997, 0.4988, 0.0819], ["Ge", 0.2503, 0.7511, 0.0817], ["Ge", 0.4996, 0.0026, 0.0818], ["Ge", 0.7488, 0.2496, 0.0801], ["Ge", 0.5021, 0.4965, 0.0821], ["Ge", 0.7554, 0.7445, 0.0832], ["Ge", 0.1279, 0.3735, 0.0423], ["Ge", 0.3694, 0.1274, 0.0411], ["Ge", 0.1293, 0.8697, 0.0368], ["Ge", 0.3753, 0.6241, 0.0423], ["Ge", 0.6258, 0.3771, 0.0377], ["Ge", 0.8724, 0.1178, 0.0389], ["Ge", 0.6363, 0.8785, 0.0446], ["Ge", 0.8716, 0.6147, 0.0394], ["Ge", 0.0179, 0.2321, 0.0033], ["Ge", 0.2277, 0.0275, 0.9981], ["Ge", 0.9902, 0.7459, 0.9997], ["Ge", 0.2737, 0.4769, 0.0024], ["Ge", 0.4908, 0.2523, 0.0008], ["Ge", 0.7855, 0.9559, 0.9996], ["Ge", 0.5235, 0.7391, 0.0091], ["Ge", 0.7245, 0.524, 0.9945], ["O", 0.5951, 0.7514, 0.9027], ["O", 0.266, 0.7196, 0.9307], ["Ta", 0.9566, 0.7643, 0.8478], ["O", 0.3682, 0.8815, 0.5218], ["O", 0.6482, 0.3196, 0.457], ["O", 0.7589, 0.3284, 0.822], ["Ho", 0.8893, 0.4662, 0.8259], ["O", 0.7207, 0.5624, 0.8395], ["O", 0.3566, 0.9227, 0.5959], ["Ho", 0.0215, 0.0538, 0.8304], ["O", 0.3205, 0.951, 0.8114], ["O", 0.5675, 0.4504, 0.635], ["Ta", 0.4017, 0.0962, 0.6125], ["O", 0.9342, 0.756, 0.5688], ["O", 0.3544, 0.1437, 0.8813], ["O", 0.8084, 0.6062, 0.5159], ["O", 0.2203, 0.4221, 0.6523], ["Ta", 0.4336, 0.2879, 0.7723], ["O", 0.4494, 0.6001, 0.7735], ["O", 0.6679, 0.9415, 0.683], ["O", 0.0896, 0.3262, 0.7054], ["Ta", 0.0186, 0.2649, 0.7525], ["O", 0.462, 0.5795, 0.925], ["O", 0.4046, 0.4488, 0.6899], ["O", 0.4018, 0.3702, 0.4309], ["Ho", 0.0114, 0.432, 0.654], ["O", 0.4054, 0.2685, 0.6176], ["Ta", 0.2389, 0.8502, 0.8398], ["O", 0.7157, 0.7012, 0.4494], ["Ta", 0.681, 0.8002, 0.658], ["O", 0.7302, 0.1957, 0.9198], ["O", 0.057, 0.4787, 0.894], ["O", 0.3884, 0.3833, 0.9852], ["O", 0.9392, 0.6498, 0.8103], ["O", 0.5828, 0.738, 0.5209], ["Ta", 0.627, 0.5521, 0.7927], ["Ta", 0.1467, 0.6136, 0.9187], ["O", 0.9889, 0.5993, 0.6173], ["Ta", 0.1299, 0.103, 0.4844], ["Ta", 0.6997, 0.2805, 0.8709], ["O", 0.5716, 0.3922, 0.7821], ["O", 0.0941, 0.721, 0.877], ["Ta", 0.7558, 0.9601, 0.8003], ["O", 0.4562, 0.2497, 0.5119], ["O", 0.891, 0.8526, 0.981], ["O", 0.6013, 0.4782, 0.5189], ["O", 0.0008, 0.5744, 0.7029], ["O", 0.017, 0.3783, 0.79], ["Ho", 0.6498, 0.5692, 0.8986], ["Ta", 0.9126, 0.5964, 0.5588], ["Ta", 0.1333, 0.2397, 0.5759], ["O", 0.077, 0.8689, 0.8202], ["O", 0.9729, 0.3065, 0.96], ["O", 0.8762, 0.9211, 0.8509], ["O", 0.0782, 0.1346, 0.7773], ["O", 0.0858, 0.5961, 0.4322], ["O", 0.5805, 0.3815, 0.8872], ["Ta", 0.9959, 0.7709, 0.623], ["Ta", 0.3972, 0.4269, 0.6327], ["O", 0.1703, 0.9843, 0.8749], ["O", 0.5322, 0.0617, 0.5837], ["O", 0.2517, 0.7469, 0.4618], ["O", 0.3639, 0.5398, 0.5973], ["O", 0.004, 0.0567, 0.4548], ["O", 0.2125, 0.7343, 0.5578], ["Ta", 0.4339, 0.7436, 0.9202], ["Ho", 0.3792, 0.396, 0.919], ["O", 0.8705, 0.8745, 0.4281], ["O", 0.0423, 0.6684, 0.9574], ["O", 0.5507, 0.9995, 0.9072], ["O", 0.8271, 0.8407, 0.774], ["Ta", 0.7238, 0.5004, 0.6391], ["O", 0.6016, 0.1152, 0.9972], ["O", 0.2483, 0.0087, 0.4561], ["O", 0.7314, 0.9796, 0.9518], ["O", 0.0466, 0.5289, 0.5411], ["O", 0.2659, 0.6994, 0.8158], ["O", 0.4272, 0.0597, 0.6631], ["O", 0.045, 0.7601, 0.7461], ["Ta", 0.2512, 0.4044, 0.7077], ["Ta", 0.0217, 0.3222, 0.9086], ["O", 0.153, 0.982, 0.5237], ["O", 0.8668, 0.2425, 0.7374], ["O", 0.5431, 0.7339, 0.6851], ["Ta", 0.6529, 0.6196, 0.4941], ["O", 0.2994, 0.2748, 0.7382], ["O", 0.0531, 0.1735, 0.8829], ["O", 0.5413, 0.5497, 0.4514], ["O", 0.3608, 0.4764, 0.5027], ["O", 0.6247, 0.1561, 0.8486], ["O", 0.6452, 0.6802, 0.7573], ["O", 0.3759, 0.8367, 0.8762], ["O", 0.7435, 0.6348, 0.6706], ["O", 0.6598, 0.0398, 0.7651], ["Ho", 0.7121, 0.2291, 0.7713], ["O", 0.2252, 0.3644, 0.5682], ["O", 0.4578, 0.8151, 0.9688], ["O", 0.629, 0.6483, 0.9863], ["O", 0.8453, 0.1001, 0.8066], ["O", 0.6412, 0.9116, 0.8374], ["Ta", 0.1327, 0.6792, 0.7129], ["O", 0.8436, 0.7227, 0.8854], ["Ta", 0.6094, 0.1082, 0.9422], ["O", 0.7514, 0.4914, 0.9466], ["O", 0.2021, 0.2326, 0.4571], ["O", 0.0728, 0.201, 0.5258], ["Ho", 0.2463, 0.5418, 0.5454], ["O", 0.8747, 0.3413, 0.8823], ["O", 0.4318, 0.1654, 0.8042], ["O", 0.4736, 0.8765, 0.7493], ["Ho", 0.523, 0.8828, 0.5614], ["O", 0.2352, 0.1157, 0.5922], ["Ho", 0.7268, 0.8799, 0.8941], ["O", 0.2246, 0.4988, 0.9537], ["O", 0.2834, 0.5308, 0.8756], ["Ta", 0.3485, 0.8863, 0.4675], ["O", 0.5402, 0.2163, 0.7356], ["O", 0.8223, 0.3964, 0.6612], ["Ho", 0.532, 0.0281, 0.7157], ["Ta", 0.4646, 0.7253, 0.7334], ["O", 0.3059, 0.722, 0.7174], ["O", 0.1102, 0.1231, 0.9814], ["Ta", 0.3531, 0.5575, 0.8252], ["O", 0.3412, 0.406, 0.8042], ["Ho", 0.8627, 0.6665, 0.7466], ["O", 0.8579, 0.8192, 0.6469], ["O", 0.7871, 0.5205, 0.5898], ["O", 0.2808, 0.0215, 0.9492], ["O", 0.5008, 0.9654, 0.459], ["O", 0.8799, 0.4116, 0.4319], ["O", 0.0243, 0.2886, 0.6112], ["Ho", 0.4757, 0.0226, 0.846], ["O", 0.2017, 0.2857, 0.9196], ["O", 0.0921, 0.8968, 0.6019], ["Ta", 0.2209, 0.1145, 0.9068], ["O", 0.5065, 0.5759, 0.8425], ["O", 0.3847, 0.8501, 0.4107], ["O", 0.4884, 0.2332, 0.9472], ["O", 0.2051, 0.5299, 0.7366], ["O", 0.7816, 0.5068, 0.7713], ["Ta", 0.2179, 0.8908, 0.5655], ["O", 0.6213, 0.8072, 0.6094], ["O", 0.1103, 0.752, 0.6635], ["Ta", 0.4908, 0.3829, 0.4893]]}, "definitions": "The barrier for holes is the channel's valence edge less the insulator's, and that for electrons is the insulator's conduction edge less the channel's. By our own rule, the glass's valence edge passes over one filled level for every 20 anions, which in oxides usually puts it 0.2 to 0.7 eV under the highest, and with nitrogen can put it further. Its conduction edge passes over up to as many empty levels that are spread over fewer than ten atoms.", "run_times": ["r²SCAN and HSE06 on the channel's crystal in our DFT code (8 atoms): 44 s on 16 vCPUs (Intel Xeon).", "melt, quench and vibrations of the glass with PET-MAD, 6 runs (96 atoms): 1,197 to 1,975 s each on 4 vCPUs (AMD EPYC).", "r²SCAN relaxation of the glass in our DFT code, 6 runs (96 atoms): 202 to 640 s each on 16 vCPUs (AMD EPYC, Intel Xeon).", "levels of the glass in our DFT code, once with HSE06 and twice with dielectric-dependent PBE0, 6 runs (96 atoms): 179 to 404 s each on 16 vCPUs (AMD EPYC, Intel Xeon).", "melt and quench of the insulator on the channel with PET-MAD, 10 runs (232 atoms): 652 to 1,073 s each on 16 vCPUs (AMD EPYC, Intel Xeon).", "r²SCAN relaxation of the stack in our DFT code, 10 runs (232 atoms): 427 to 1,250 s each on 16 vCPUs (AMD EPYC, Intel Xeon)."]}